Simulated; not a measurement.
{"step": "Rh(cyclo[CCHCHCHCH])(C2H4)2* → Rh(C2H4)2* + cyclo[CCHCHCHCH]*", "face": "RhAl(110)", "about": "Part of a network of reactions for the thermal atomic layer deposition of RhAl on itself. The slab was cut from the crystal at rev-vdW-DF2's lattice (a = 2.990 Å), and is 6.4 Å thick, with its lowest 50% of atoms held and Al and Rh outermost. In rev-vdW-DF2 it had the lowest surface energy of 8 endings of 5 low-index faces that aren't polar, each in its smallest cell, at chemical potentials midway between those of the film's equilibria with its two neighbouring solids. In rev-vdW-DF2's tests of this slab with Cl, CO and an adatom, a finer k-mesh than the energies' moved an energy of adsorption by up to 0.04 eV (2.3%), a wider cell (where the site was the same) by 0.009 eV (0.5%), and more held layers by 0.06 eV (3.7%), where the percentages are of those energies' mean size.", "method": "Plane-wave PAW DFT in our DFT code. rev-vdW-DF2 made the structures and vibrations, from starts that learned potentials proposed, and r²SCAN+rVV10, optB88-vdW and RPBE are single points on those structures. optB88-vdW is close kin to rev-vdW-DF2, so their agreement shows little, and RPBE has no dispersion, so it binds large fragments too weakly. A star marks what is adsorbed. Each fragment is alone in its cell on a clean face, where a film that grows is crowded and rough. Energies are electronic, with no zero-point energy unless they say so. The slab is Al56Rh56, with its lowest 56 atoms held, in a cell of 1.77 nm² by 25 Å, with a dipole correction. Its k-mesh is 2×2 shifted for structures and 2×2 shifted for energies, which are extrapolated from a Gaussian smearing of 0.2 eV. Each energy had a search for lower electronic states. rev-vdW-DF2's also tested for a magnet, and the other methods have spin only where it found one. Wavenumbers are with the slab held still, so by the reduced mass the stretch of a bond to one of its atoms is too low, by up to about half where that atom is much the lighter. Reactants and products are each at their lowest found, and apart, from runs that aren't among those timed here. Atoms count as bonded within 1.22 times the sum of their covalent radii plus 0.1 Å, and hollows of different stacking aren't told apart.", "search": "The learned potential PET-MAD began 32 scans, and refined the lowest, which it also tried at 24 other places. Another learned potential climbed from 32 copies of the lowest tops. DFT tried 5 of the lowest paths, and a lower one may exist. Moves between sites and conformers are taken to be faster than the step. One calculator jumped between all these structures, which is the likely cause of any warning on its trajectory's energy.", "known_errors": ["Against 15 barriers of small molecules on Ru, Rh, Ir and NiAl, derived from measurements (three are those of functionals that match molecular beams, one of them RPBE), the mean absolute error was 0.41 eV (46% of the mean size) in rev-vdW-DF2, 0.50 (55%) in r²SCAN+rVV10, 0.35 (39%) in optB88-vdW and 0.16 (18%) in RPBE. On average rev-vdW-DF2 put the 7 from the gas 0.56 eV (77%) too low, the 5 splittings on the surface 0.29 eV (31%) too low and the 3 recombinations 0.28 eV (22%) too high. In rev-vdW-DF2, 29 differences between them of over 0.2 eV (0.87 on average) were 58% off, and 86% had the right sign. So rev-vdW-DF2 missed our pass mark (0.2 eV and 25%, with differences under 50% off and 85% right in sign). RPBE met it. Trends between faces are barely tested. No measured case had a halogen, a precursor or a large ligand, or was on Mo or a silicide.", "In all 26 whole reactions that were checked against tabulated enthalpies (of metal halides, carbonyls and RuO₄), all four methods put the way from the gaseous precursor to the film too far uphill, by a mean 1.6 to 1.9 eV a molecule (47% to 57% of the mean size). Their spread doesn't show this error, and how it's shared among the steps is unknown.", "A random 162 steps were searched again on PET-MAD alone, about three times as hard and from another seed. In rev-vdW-DF2 its top was over 0.1 eV lower (about 14% of a typical barrier) in 24, and that much higher in 11. Only 10 of the lower ones were converged saddles that lead to the products, and those were at most 0.5 eV lower.", "As a test of the program alone, VASP made r²SCAN+rVV10 single points on the same structures for 1099 steps of smaller fragments without spin. Its barriers differed from our DFT code's by a mean 0.004 eV (0.6% of their mean size), and by at most 0.03."], "outcome": "The top is a saddle that was converged on DFT's forces, with a negative curvature along its mode. DFT relaxations from its two sides gave the structures before and after it. Those could stop at 0.05 eV/Å, so either may be a shelf and no true minimum.", "top_above_the_reactants_eV": {"rev-vdW-DF2": 0.43, "r²SCAN+rVV10": 0.61, "optB88-vdW": 0.38, "RPBE": 0.19, "range": "0.42 eV, 104% of their mean size (0.23 eV without RPBE)"}, "reaction_energy_eV": {"rev-vdW-DF2": -0.02, "r²SCAN+rVV10": 0.09, "optB88-vdW": -0.1, "RPBE": -0.32, "range": "0.41 eV, 309% of their mean size (0.19 eV without RPBE)", "signs": "differ"}, "rates": {"about": "By transition-state theory, at kT/h over the highest in free energy of the top and the two sides, with no tunnelling, diffusion or count of equivalent paths. Where two fragments meet, a constant is per site, and is to be multiplied by both coverages. The adsorbate's atoms vibrate harmonically on a rigid slab, with imaginary modes and those under 50 cm⁻¹ raised to that, which understates the entropy of what is loosely bound.", "°C": [200, 300, 400], "forward": {"rev-vdW-DF2_zero_point_change_to_the_top_eV": 0.01, "rev-vdW-DF2_prefactor_over_the_top_at_300_°C_per_s": "9.5e+12", "log10_rate_constant_per_s": {"rev-vdW-DF2": [8.2, 9.0, 9.7], "r²SCAN+rVV10": [6.3, 7.5, 8.4], "optB88-vdW": [8.7, 9.5, 10.0], "RPBE": [10.7, 11.2, 11.5], "range": [4.4, 3.7, 3.1], "range_without_RPBE": [2.4, 2.0, 1.6]}}, "backward": {"rev-vdW-DF2_zero_point_change_to_the_top_eV": -0.01, "rev-vdW-DF2_prefactor_over_the_top_at_300_°C_per_s": "3.3e+12", "log10_rate_constant_per_s": {"rev-vdW-DF2": [7.7, 8.6, 9.2], "r²SCAN+rVV10": [7.0, 8.0, 8.7], "optB88-vdW": [7.4, 8.3, 9.0], "RPBE": [7.1, 8.0, 8.7], "range": [0.7, 0.6, 0.5], "range_without_RPBE": [0.7, 0.6, 0.5]}}}, "in_rev-vdW-DF2": {"apart": {"Rh(cyclo[CCHCHCHCH])(C2H4)2*": "Rh to 2 Al and 2 Rh; C to 1 Al (×3); C to 1 Rh (×2)", "Rh(C2H4)2*": "Rh to 2 Al and 2 Rh", "cyclo[CCHCHCHCH]*": "C to 1 Al; C to 1 Rh (×2)"}, "along_the_path": {"before": {"eV_against_the_top_on_the_structures_mesh": -0.33, "parting_Rh1–C14_Å": 2.05, "bonded": "Rh to 2 Al and 2 Rh; C to 1 Rh (×3); C to 1 Al"}, "top": {"eV_against_the_top_on_the_structures_mesh": 0.0, "parting_Rh1–C14_Å": 2.33, "bonded": "Rh to 2 Al and 1 Rh; C to 1 Rh (×2); C to 1 Al"}, "after": {"eV_against_the_top_on_the_structures_mesh": -0.12, "parting_Rh1–C14_Å": 3.12, "bonded": "Rh to 2 Al and 2 Rh; C to 1 Al and 1 Rh; C to 1 Rh; C to 1 Al"}}, "at_the_top": {"bonds_to_the_slab_Å": {"Rh1–Al(s)": [2.47, 2.54], "Rh1–Rh(s)": [2.72], "C14–Rh(s)": [2.17], "C15–Rh(s)": [2.26], "C21–Al(s)": [2.38]}, "own_bonds_Å": {"Rh1–C2": 2.29, "Rh1–C5": 2.23, "C2–C5": 1.39, "Rh1–C8": 2.22, "Rh1–C11": 2.21, "C8–C11": 1.4, "Rh1–C14": 2.33, "C14–C15": 1.48, "C15–C17": 1.44, "C17–C19": 1.39, "C14–C21": 1.45, "C19–C21": 1.43}, "bader_charge_e": -1.19, "bader_charges_e": {"Rh1": -0.35, "C2": -0.1, "C5": -0.08, "C8": -0.1, "C11": -0.1, "C14": -0.3, "C15": -0.13, "C17": -0.07, "C19": -0.06, "C21": -0.28}, "work_function_eV": {"clean": 5.02, "with_it": 4.53}, "d_band_centre_of_the_bonded_atoms_when_clean_eV": -1.62, "largest_move_of_a_slab_atom_Å": 0.15, "wavenumbers_cm-1": "86i 55 62 76 88 105 119 127 137 151 191 198 225 252 266 310 327 380 404 573 586 610 617 691 736 763 793 804 806 807 868 880 890 898 906 920 935 967 1011 1043 1082 1099 1178 1184 1217 1227 1235 1270 1363 1405 1415 1417 1489 1496 2968 2998 3020 3031 3040 3080 3084 3085 3105 3109 3125 3134", "structure_Å": "Rh1 0.00 0.00 1.94; C2 -1.21 -1.69 2.89; H3 -1.09 -2.63 2.33; H4 -2.24 -1.34 2.99; C5 -0.21 -1.27 3.76; H6 0.70 -1.85 3.88; H7 -0.45 -0.60 4.59; C8 -1.25 1.44 3.08; H9 -1.83 0.87 3.81; H10 -1.84 2.08 2.43; C11 0.10 1.74 3.31; H12 0.62 1.38 4.20; H13 0.56 2.59 2.80; C14 2.09 -1.02 1.79; C15 3.04 0.09 2.05; H16 2.70 1.12 2.19; C17 4.13 -0.41 2.84; H18 4.93 0.20 3.26; C19 3.95 -1.78 3.03; H20 4.63 -2.46 3.54; C21 2.74 -2.17 2.39; H22 2.30 -3.17 2.46; Al(s) 1.02 1.20 -0.06; Al(s) -1.46 -0.62 0.05; Rh(s) 1.09 -1.45 -0.08; Rh(s) 3.48 0.26 -0.16; Al(s) 3.49 -2.40 0.14"}}, "notes": ["Whatever has over nine atoms other than H is in a wider cell than the rest. Each energy is taken against its own cell's clean slab."], "doubts": ["Some of these results are doubtful; see the notes after them."], "notes_on_the_results": {"doubts": ["Rh(cyclo[CCHCHCHCH])(C2H4)2* has a ring that lies on the slab, and holds its Rh by only one carbon, so it's well on the way to splitting."]}, "run_times": ["a search for a fragment's poses with the learned potential PET-MAD (134 atoms): 1,186 s on 16 vCPUs (Intel Xeon).", "a search for a step's saddles with the learned potential PET-MAD (134 atoms): 1,466 s on 16 vCPUs (AMD EPYC).", "rev-vdW-DF2 search for a saddle and its ends in our DFT code, with the learned potential PET-MAD choosing the steps, 2 runs (134 atoms): 780 to 1,974 s each on 16 vCPUs (AMD EPYC).", "rev-vdW-DF2 relaxation of a slab in our DFT code (112 atoms): 67 s on 16 vCPUs (AMD EPYC).", "rev-vdW-DF2 single point on a slab in our DFT code, with a search for lower electronic states, 3 runs (112 to 134 atoms): 44 to 496 s each on 16 vCPUs (AMD EPYC).", "r²SCAN+rVV10 single point on a slab in our DFT code, with a search for lower electronic states, 2 runs (112 to 134 atoms): 207 to 396 s each on 16 vCPUs (AMD EPYC, Intel Xeon).", "optB88-vdW single point on a slab in our DFT code, with a search for lower electronic states, 2 runs (112 to 134 atoms): 58 to 124 s each on 16 vCPUs (AMD EPYC, Intel Xeon).", "RPBE single point on a slab in our DFT code, with a search for lower electronic states, 2 runs (112 to 134 atoms): 45 to 105 s each on 16 vCPUs (AMD EPYC, Intel Xeon).", "searches for saddles and their ends with a learned potential, and not DFT (134 atoms): 26 s on one shared H100.", "rev-vdW-DF2 force constants of an adsorbate by finite differences in our DFT code, 4 runs (134 atoms): 801 to 1,151 s each on 16 vCPUs (AMD EPYC)."]}